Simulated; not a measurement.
{"formula": "PtInTe", "space_group": "Pca2_1", "property": "electric field gradients and quadrupole couplings", "method": {"name": "r²SCAN", "program": "dft", "known_error": "These runs use's own PAW data, which differ from the ground state's."}, "notes": ["The gradients are for atoms at rest. Vzz is the tensor's principal value of largest size. A coupling is the size of eQVzz/h, for the isotope's tabulated quadrupole moment Q (Stone, IAEA, INDC(NDS)-0833, 2021).", "Spin–orbit coupling is left out, which can move the gradients at and beside Pt, In and Te. In our tests it moved some heavy elements' by next to nothing, and Bi's in Bi₂Se₃ by over half.", "We haven't compared a gradient at Pt with measurement, so the known error doesn't cover it."], "caution": "Some of these results are doubtful; see the notes after them.", "structure": {"cell": {"a": 6.737, "b": 6.259, "c": 6.703}, "sites": [["Pt", "4a", 0.0086, 0.2401, 0], ["In", "4a", 0.1516, 0.6304, 0.1417], ["Te", "4a", 0.1241, 0.1412, 0.3704]], "relaxed_in": "r²SCAN", "starting_structure": "a calculated one from the Alexandria database"}, "values": {"sites": {"Pt": {"Vzz_1e21_V_per_m2": 11.6, "asymmetry": 0.34, "Vzz_axis": "at 71° to its shortest bond (to Te)"}, "In": {"Vzz_1e21_V_per_m2": 15.1, "asymmetry": 0.75, "isotope": "115In", "quadrupole_coupling_size_MHz": 282, "highest_NQR_line_MHz": 44.9}, "Te": {"Vzz_1e21_V_per_m2": -28.0, "asymmetry": 0.61}}}, "ground_state": {"method": "r²SCAN", "program": "dft", "energy_above_hull_meV_per_atom": 110, "magnetic_order": "none"}, "notes_on_the_results": {"notes": ["By Löwdin's projections in the DFT code, Pt's d orbitals hold 9.08 electrons, and dxy + dx²−y² − (dxz + dyz)/2 − dz² is −0.07, with z along the axis of Vzz. These counts move charge from anions to cations, so they compare only between sites with like neighbours, and to about 0.03 electron. A positive imbalance makes Vzz more positive, but uneven p orbitals, which aren't counted, often outweigh it.", "The gradient at Pt is what is left of large parts that cancel.", "At In and Te, a coarser mesh of k-points may change the gradient by up to a quarter, or by 0.04 × 10²¹ V/m² where it is small.", "The remaining notes are on the crystal's structure and ground state.", "The crystal lies 110 meV per atom above another structure of this formula, one built by analogy in space group Pbca."]}, "run_times": {"this_property": ["r²SCAN single point with electric field gradients (12 atoms, 640 k-points): 94 s on 4 vCPUs (Intel Xeon).", "r²SCAN single point with electric field gradients on a coarser k-mesh as a check (12 atoms, 336 k-points): 1.9 min on 4 vCPUs (Intel Xeon).", "r²SCAN single point (12 atoms, 336 k-points): 44 s on 16 vCPUs (Intel Xeon).", "Together these used 25 vCPU-minutes."]}}